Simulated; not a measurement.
{"formula": "Cu2ZrSeS2", "space_group": "C2/m", "property": "band gap under pressure", "method": {"name": "r²SCAN, from cells of slightly less and more volume with the shape and atoms relaxed, at 0 K", "program": "dft", "known_error": "In our tests of r²SCAN on nine mostly stiff crystals without moments, the gap's dE/d ln V was on average 1.0 eV from the measured one and its dE/dP 7 meV per GPa, though a soft crystal's error per GPa can be many times that."}, "notes": ["The remaining notes are on the crystal's structure and ground state.", "r²SCAN puts Cu's and Ag's filled d levels too high, so such a compound's gap is typically 0.6 to 1.1 eV too narrow, and can close."], "structure": {"cell": {"a": 18.874, "b": 3.809, "c": 6.8, "beta": 98.13}, "sites": [["Cu", "4i", 0.0443, 0, 0.1711], ["Cu", "4i", 0.2931, 0, 0.5617], ["Zr", "4i", 0.3563, 0, 0.9635], ["Se", "4i", 0.2463, 0, 0.2177], ["S", "4i", 0.0801, 0, 0.8468], ["S", "4i", 0.4136, 0, 0.6633]], "relaxed_in": "r²SCAN", "starting_structure": "a calculated one from the Open Quantum Materials Database"}, "values": {"gap_slope_with_pressure_meV_per_GPa": -52.2, "gap_slope_with_log_volume_eV": 2.34, "least_direct_gap_slope_with_log_volume_eV": 1.05, "hydrostatic_bulk_modulus_GPa": 44.8}, "ground_state": {"method": "r²SCAN", "program": "dft", "energy_above_hull_meV_per_atom": 2, "band_gap_eV": 0.69, "magnetic_order": "none"}, "notes_on_the_results": {"notes": ["With 2% less and more volume (steps of 0.02 in ln V), and the shape and atoms relaxed, the pressure changes by +0.95 and −0.84 GPa, which is a bulk modulus of 44.8 GPa. Each 1% of volume changes a by 0.25%, b by 0.16% and c by 0.67%, and the angles too.", "The r²SCAN gap changes by −44 meV when squeezed and by +49 meV when stretched, so dE/d ln V is 2.34 eV and dE/dP is −52.2 meV per GPa.", "The least direct gap changes by −23 meV when squeezed and by +19 meV when stretched, so its dE/d ln V is 1.05 eV and its dE/dP is −23.4 meV per GPa."]}, "run_times": {"this_property": ["r²SCAN relaxation in a fixed cell, 7 runs (12 atoms, 160 k-points): from 17 s (3 steps) to 29 s (6 steps) on 16 vCPUs (AMD EPYC), summing to 2.6 min.", "r²SCAN single point with band energies, 3 runs (12 atoms, bands at 48 k-points): from 10 s (120 k-points) to 12 s (135 k-points) on 16 vCPUs (AMD EPYC), summing to 33 s.", "Together these used 51 vCPU-minutes."]}}